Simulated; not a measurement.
{"formula": "Ca2PtZn3Ge4", "space_group": "P-4m2", "property": "electric field gradients and quadrupole couplings", "method": {"name": "r²SCAN", "program": "dft", "known_error": "These runs use's own PAW data, which differ from the ground state's."}, "notes": ["The gradients are for atoms at rest. Vzz is the tensor's principal value of largest size. A coupling is the size of eQVzz/h, for the isotope's tabulated quadrupole moment Q (Stone, IAEA, INDC(NDS)-0833, 2021). A site's number counts its element's sites in the structure's order.", "Spin–orbit coupling is left out, which can move the gradients at and beside Pt. In our tests it moved some heavy elements' by next to nothing, and Bi's in Bi₂Se₃ by over half.", "We haven't compared a gradient at Pt with measurement, so the known error doesn't cover it."], "caution": "Some of these results are doubtful; see the notes after them.", "values": {"sites": {"Ca": {"Vzz_1e21_V_per_m2": 0.41, "asymmetry": 0.77, "isotope": "43Ca", "quadrupole_coupling_size_MHz": 0.406, "highest_NQR_line_MHz": 0.082}, "Pt": {"Vzz_1e21_V_per_m2": -5.25, "asymmetry": 0.0, "Vzz_axis": "along c"}, "Zn1": {"Vzz_1e21_V_per_m2": -1.4, "asymmetry": 0.0, "isotope": "67Zn", "quadrupole_coupling_size_MHz": 4.14, "highest_NQR_line_MHz": 1.24}, "Zn2": {"Vzz_1e21_V_per_m2": -3.63, "asymmetry": 0.05, "isotope": "67Zn", "quadrupole_coupling_size_MHz": 10.7, "highest_NQR_line_MHz": 3.21}, "Ge1": {"Vzz_1e21_V_per_m2": -10.8, "asymmetry": 0.0, "isotope": "73Ge", "quadrupole_coupling_size_MHz": 51.2, "highest_NQR_line_MHz": 8.53}, "Ge2": {"Vzz_1e21_V_per_m2": -10.0, "asymmetry": 0.0, "isotope": "73Ge", "quadrupole_coupling_size_MHz": 47.5, "highest_NQR_line_MHz": 7.92}, "Ge3": {"Vzz_1e21_V_per_m2": -0.97, "asymmetry": 0.35, "isotope": "73Ge", "quadrupole_coupling_size_MHz": 4.62, "highest_NQR_line_MHz": 0.762}}}, "structure": {"cell": {"a": 4.218, "c": 10.641}, "sites": [["Ca", "2g", 0, 0.5, 0.2408], ["Pt", "1a", 0, 0, 0], ["Zn", "1b", 0.5, 0.5, 0], ["Zn", "2g", 0, 0.5, 0.6379], ["Ge", "1c", 0.5, 0.5, 0.5], ["Ge", "1d", 0, 0, 0.5], ["Ge", "2g", 0, 0.5, 0.8664]], "relaxed_in": "r²SCAN", "starting_structure": "a calculated one from the Alexandria database"}, "ground_state": {"method": "r²SCAN", "program": "dft", "energy_above_hull_meV_per_atom": 69, "magnetic_order": "none"}, "notes_on_the_results": {"notes": ["By Löwdin's projections in the DFT code, Pt's d orbitals hold 9.09 electrons, and dxy + dx²−y² − (dxz + dyz)/2 − dz² is +0.09, with z along the axis of Vzz. These counts move charge from anions to cations, so they compare only between sites with like neighbours, and to about 0.03 electron. A positive imbalance makes Vzz more positive, but uneven p orbitals, which aren't counted, often outweigh it.", "The gradient at Pt is what is left of large parts that cancel.", "At Ca, Zn1, Zn2, Ge1, Ge2 and Ge3, a coarser mesh of k-points may change the gradient by up to a quarter, or by 0.04 × 10²¹ V/m² where it is small."]}, "run_times": {"this_property": ["r²SCAN single point with electric field gradients (10 atoms, 2,250 k-points): 89 s on 4 vCPUs (Intel Xeon).", "r²SCAN single point with electric field gradients on a coarser k-mesh as a check (10 atoms, 968 k-points): 41 s on 4 vCPUs (Intel Xeon).", "r²SCAN single point (10 atoms, 486 k-points): 45 s on 4 vCPUs (AMD EPYC).", "Together these used 12 vCPU-minutes."]}}